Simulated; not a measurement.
{"formula": "MgHgSn2P4", "space_group": "I-4", "property": "electronic permittivity and Born charges", "method": {"name": "HSE06 perturbation theory, with the ions held, on the structure from r²SCAN+rVV10", "program": "dft", "known_error": "In our tests of HSE06 on 19 crystals without moments, the electronic permittivity was typically 2% from the measured one, and at worst 35% too low."}, "notes": ["Those differ slightly, which adds to the error of any difference between the runs, and can by itself fail a check.", "The indices and the reflectance, at normal incidence, hold well below the gap and above the vibrations, and the polarisability is by Clausius and Mossotti's relation. A single permittivity is a mean over directions, and the single index and the reflectance follow from the mean electronic permittivity. The principal indices are listed lowest first, and the birefringence is their spread.", "Tensors have x along a and y in the plane of a and b, and a Born tensor is that of the atom at its site's listed position, with a row for each direction of the field. An element's sites are numbered in the structure's order.", "The structure's stability wasn't tested in HSE06.", "The values leave out spin–orbit coupling.", "The remaining notes are on the crystal's structure and ground state.", "Without spin–orbit coupling, a narrow gap in r²SCAN+rVV10 of a compound of Sb, Te, Hg or Tl can be too wide as well as too narrow."], "caution": "Some of these results are doubtful; see the notes after them.", "structure": {"cell": {"a": 5.889, "c": 11.505}, "sites": [["Mg", "2a", 0, 0, 0], ["Hg", "2c", 0, 0.5, 0.25], ["Sn", "2b", 0, 0, 0.5], ["Sn", "2d", 0, 0.5, 0.75], ["P", "8g", 0.2457, 0.2527, 0.6237]], "relaxed_in": "r²SCAN+rVV10", "starting_structure": "a calculated one from the Open Quantum Materials Database"}, "values": {"electronic_permittivity": 9.69, "refractive_index": 3.11, "principal_refractive_indices": [3.112, 3.112, 3.117], "birefringence": 0.006, "reflectance_below_the_gap": 0.264, "electronic_polarisability_Å3_per_formula_unit": 35.4, "electronic_permittivity_tensor": [[9.68, 0, 0], [0, 9.68, 0], [0, 0, 9.72]], "born_charges_e": [{"site": "Mg", "mean": 1.87, "tensor": [[1.95, 0.1, 0], [-0.1, 1.95, 0], [0, 0, 1.73]]}, {"site": "Hg", "mean": 2.31, "tensor": [[2.43, -0.15, 0], [0.15, 2.43, 0], [0, 0, 2.06]]}, {"site": "Sn1", "mean": 2.66, "tensor": [[2.42, -0.08, 0], [0.08, 2.42, 0], [0, 0, 3.15]]}, {"site": "Sn2", "mean": 2.64, "tensor": [[2.73, 0.63, 0], [-0.63, 2.73, 0], [0, 0, 2.47]]}, {"site": "P", "mean": -2.37, "tensor": [[-2.27, -0.01, 0.12], [0.24, -2.49, -0.14], [-0.03, -0.04, -2.35]]}]}, "ground_state": {"method": "r²SCAN+rVV10", "program": "dft", "energy_above_hull_meV_per_atom": 43, "magnetic_order": "none"}, "notes_on_the_results": {"notes": ["The field's k-mesh was a little too coarse. So HSE06's response is corrected by two thirds of the change that r²SCAN shows from that mesh to a converged one, since HSE06's electronic permittivity changed by about that share in our tests. Uncorrected, the mean electronic permittivity is 9.48.", "Where the gap without exact exchange is narrow or closed, as it is here, HSE06's electronic permittivity can be far off."]}, "run_times": {"this_property": ["HSE06 single point (8 atoms, 36 k-points): 13 s on 16 vCPUs (AMD EPYC).", "HSE06 DFPT permittivity and Born charges with their ground state (8 atoms, 36 k-points): 13 min on 16 vCPUs (AMD EPYC).", "HSE06 DFPT permittivity and Born charges with their ground state (8 atoms, 147 k-points): 38 min on 32 vCPUs (AMD EPYC).", "r²SCAN DFPT permittivity and Born charges with their ground state (8 atoms, 36 k-points): 74 s on 4 vCPUs (AMD EPYC).", "r²SCAN DFPT permittivity and Born charges with their ground state (8 atoms, 147 k-points): 79 s on 16 vCPUs (AMD EPYC).", "r²SCAN DFPT permittivity and Born charges with their ground state (8 atoms, 128 k-points, 9×9×9 k-mesh for the density and further k-points of its own for the field's response): 1.8 min on 16 vCPUs (Intel Xeon).", "Together these used 25 vCPU-hours."]}}